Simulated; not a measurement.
{"formula": "V9Te8", "space_group": "P1", "property": "altermagnetism and spin splitting", "method": {"name": "r²SCAN", "program": "dft", "known_error": "Its classing of a given order agreed with a second analysis for all 137 antiferromagnets in our tests, so it is as sure as the calculated order and structure."}, "notes": ["In the calculated order, spins are opposed in all of the V6–V8 pairs at 2.60 Å and in all of the V2–V8 pairs at 2.63 Å. An element's sites are numbered as they come in the structure. The real crystal's pattern can be another.", "The values leave out spin–orbit coupling.", "The remaining notes are on the crystal's structure and ground state.", "r²SCAN can choose the wrong magnetic order, or give one to a crystal that really has none."], "caution": "The crystal's structure or ground state is in some doubt; see the notes after the results.", "structure": {"cell": {"a": 7.33, "b": 7.308, "c": 7.928, "alpha": 74.07, "beta": 74.75, "gamma": 85.78}, "sites": [["V", "1a", 0, 0, 0], ["V", "1a", 0.0157, -0.0572, 0.5045], ["V", "1a", 0.0875, 0.7074, 0.8316], ["V", "1a", 0.0862, 0.7027, 0.2572], ["V", "1a", 0.1632, 0.4154, 0.0914], ["V", "1a", 0.1479, 0.4668, 0.5963], ["V", "1a", 0.3682, 0.7855, 0.9515], ["V", "1a", 0.3488, 0.777, 0.4615], ["V", "1a", 0.8004, 0.625, 0.1354], ["Te", "1a", 0.277, 0.0596, 0.664], ["Te", "1a", 0.2908, 0.0435, 0.1573], ["Te", "1a", 0.4331, 0.5114, 0.7615], ["Te", "1a", 0.4257, 0.5016, 0.259], ["Te", "1a", 0.7486, 0.908, 0.8334], ["Te", "1a", 0.7453, 0.8949, 0.3313], ["Te", "1a", 0.8984, 0.3563, 0.4244], ["Te", "1a", 0.8819, 0.3733, 0.9265]], "relaxed_in": "r²SCAN", "starting_structure": "a calculated one from the Materials Project"}, "values": {"is_altermagnet": false, "largest_spin_moment_within_a_sphere_μB": 2.09}, "ground_state": {"method": "r²SCAN", "program": "dft", "energy_above_hull_meV_per_atom": 62, "magnetic_order": "antiferromagnetic"}, "notes_on_the_results": {"notes": ["It isn't an altermagnet, since a translation takes one spin's atoms to the other's, which makes the two spins' bands the same at every k-point. None of the orders that were searched is one.", "The remaining notes are on the crystal's structure and ground state.", "The crystal's relaxation moved far from the starting structure.", "The ground state's band edges weren't searched for again with spin–orbit coupling, so its gap with that may be too wide.", "Without a U, the gap in r²SCAN of a compound with moments on an open d shell can be several times too narrow."]}}